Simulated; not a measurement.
{"title": "The residual resistivity of LaSi2 (ThSi2 type) with La on sites of Si, 6.2 for each 100 of all its sites, which is 9% of its Si sites", "composition, at.%": {"La": 39.6, "Si": 60.4}, "the perfect crystal": "LaSi2 (ThSi2 type), I4_1/amd (141)", "series": ["The residual resistivity of LaSi2 (ThSi2 type) with La on sites of Si", "The residual resistivity of LaSi2 (ThSi2 type) with defects, about 6 for each 100 of all the crystal's sites", "The residual resistivity of silicides with the other element on sites of Si, about 6 for each 100 of all the crystal's sites"], "method": "The Kubo–Greenwood formula, summed by our own script on the levels and velocities of plane-wave PAW DFT in VASP 6.6.1, in r²SCAN, PBEsol and LDA, all on structures that PBEsol relaxed at 400 eV on 2×2×2 k-points. Each method has one self-consistent run on each cell, on 8 other inequivalent k-points, at 400 eV, with a Gaussian smearing of 0.1 eV and the PBE PAW datasets Si and La. The runs have no spin, and no moments were tried. A periodic cell conducts perfectly by itself, so each one's conductivity, as a mean over directions, was summed with an added scattering rate η of 0.1 to 0.5 eV (a Lorentzian's half width), and fitted to 1/(ρ + aη) + cη. The result is the cells' mean ρ, and the extrapolation is our own. The atoms are at rest, so it leaves out phonons, as well as grain boundaries, surfaces, spin–orbit coupling and localisation beyond the cell.", "structures found by": "Three supercells of different shapes each had 64 La and 128 Si sites. In each, 12 random Si atoms were replaced by La. Each cell was shaken and relaxed on the learned potential PET-MAD, and PBEsol then relaxed its atoms and its cell. The disorder is frozen in, and wasn't annealed. We didn't calculate whether the crystal would hold so much, or would hold it in this form, so a real film may instead have other defects, clusters or a second phase.", "our tests": "We compared about 680 of our results with about 3 defects for each 100 sites, in PBEsol, with the dilute limit by another method and program, which they needn't match exactly. In hosts with ample carriers, about 530 defects with no spin gave a median of 0.99 times that limit, with four fifths between 0.78 and 1.22 times, and all between 0.3 and 2.5. Another 70 weak scatterers, whose limit is under 5 µΩ·cm, gave 0.8 to 2.3 times, and 34 that were run with spin 0.2 to 1.9. In semimetals and other hosts with few carriers, 46 gave 0.1 to 3.3 times. That leaves out the cases that we call unresolved and ten whose guests lay in another place, and no larger amount was compared. The functionals share these errors, so their spread is no bound on them.", "lab check": "This method narrowly passed its lab check on crystals. r²SCAN (or PBEsol, for three with moments) was off by a factor of 1.32 on average, where our limit for passing is 1.35, against the measured residual resistivities of 21 crystals with 2 to 26% of vacancies or solutes. It gave 0.6 to 1.3 times the measured value, but 3.5 times for one nitride whose perfect crystal is unstable. It put in the right order all ten pairs that differ only in amount, and whose measured values differ by over 20%. None had interstitials or exchanged atoms, and none was of NiAl, TiN, Ru, Mo, Rh or Ir.", "doubts": ["Some of these results are doubtful; see the notes after them."], "what failed in a cell": ["In r²SCAN: It passed its time limit."], "results": {"r²SCAN": {"the residual resistivity, in µΩ·cm": 108, "the same from each cell alone, µΩ·cm": [108, 108], "the same from η of 0.2 to 0.6 eV, µΩ·cm": 109, "the same for the perfect crystal, which should give zero, µΩ·cm": 3.1, "states at the Fermi level, per eV and atom": 0.5, "the perfect crystal's states there": 0.51}, "PBEsol": {"the residual resistivity, in µΩ·cm": 104, "the same from each cell alone, µΩ·cm": [104, 103], "the same from η of 0.2 to 0.6 eV, µΩ·cm": 105, "the same for the perfect crystal, which should give zero, µΩ·cm": 3.4, "states at the Fermi level, per eV and atom": 0.54, "the perfect crystal's states there": 0.55}, "LDA": {"the residual resistivity, in µΩ·cm": 104, "the same from each cell alone, µΩ·cm": [105, 103], "the same from η of 0.2 to 0.6 eV, µΩ·cm": 105, "the same for the perfect crystal, which should give zero, µΩ·cm": 3.5, "states at the Fermi level, per eV and atom": 0.55, "the perfect crystal's states there": 0.56}}, "the methods' range, as % of their mean": 4, "the resistivity over the number of defects for each 100 of all the sites, µΩ·cm": {"r²SCAN": 17, "PBEsol": 17, "LDA": 17}, "each element's rough share of the states at the Fermi level within the atoms' spheres, in r²SCAN, %": {"La": 68, "Si": 32}, "the relaxed cells, in PBEsol": {"density, g/cm³": 5.36, "the perfect crystal's density, g/cm³": 5.14, "swelling over the perfect crystal with as many sites, % by volume (unsure by 0.5 points or more)": 6.2, "the largest principal strain of any cell against the perfect crystal, at equal volumes, % (unsure by up to 2 points)": 5.2, "rms move of the atoms from their sites, Å": 0.43, "shortest and typical distance from an atom of the first element to the nearest of the second, Å": {"La–La": [2.85, 3.44], "La–Si": [2.75, 3.04], "Si–Si": [2.28, 2.4]}}, "the first cell": {"vectors, Å": [[4.21, 4.447, -14.893], [-2.143, -14.979, -7.272], [-14.717, 2.181, -7.455]], "atoms, Å": [["Si", -12.61, -8.54, -13.57], ["Si", -12.6, -6.46, -12.24], ["Si", -8.45, -4.26, -16.09], ["Si", -10.6, -4.37, -17.16], ["Si", -10.52, -6.37, -20.94], ["Si", -10.49, -4.38, -19.57], ["Si", -10.16, -6.51, -8.78], ["Si", -8.42, -8.51, -13.67], ["Si", -8.36, -6.41, -12.49], ["Si", -4.11, -4.22, -16.14], ["Si", -6.29, -4.21, -17.23], ["Si", -6.31, -6.33, -21.0], ["Si", -6.22, -4.31, -19.65], ["Si", -6.26, -6.66, -7.74], ["Si", -4.32, -8.49, -13.75], ["Si", -4.19, -6.38, -12.54], ["Si", 0.03, -4.35, -16.0], ["Si", -2.0, -4.24, -17.22], ["Si", -2.07, -6.44, -21.1], ["Si", -2.47, -6.5, -7.98], ["Si", 2.01, -4.34, -17.32], ["Si", -2.16, -10.85, -6.1], ["Si", 1.94, -4.37, -19.67], ["Si", -12.66, -4.38, -15.86], ["Si", -0.04, -8.56, -13.66], ["Si", -0.01, -6.46, -12.51], ["Si", -10.72, -2.41, -23.62], ["Si", -12.48, -2.19, -10.02], ["Si", -12.67, -4.4, -13.48], ["Si", -12.6, -2.17, -12.43], ["Si", -8.63, 0.21, -16.11], ["Si", -10.67, 0.01, -17.62], ["Si", -10.78, 0.81, -19.86], ["Si", -8.26, -2.07, -10.24], ["Si", -8.45, -4.28, -13.77], ["Si", -8.45, -1.98, -12.67], ["Si", -4.21, 0.24, -15.93], ["Si", -6.4, 0.24, -17.01], ["Si", -6.27, 0.29, -19.32], ["Si", -6.05, -2.45, -9.19], ["Si", -2.01, 0.16, -16.99], ["Si", -1.7, -1.77, -20.36], ["Si", -2.01, 0.33, -19.35], ["Si", -2.15, -2.0, -7.87], ["Si", -3.93, -2.11, -10.23], ["Si", -4.06, -4.25, -13.82], ["Si", -4.05, -1.99, -12.65], ["Si", 0.14, 0.2, -15.91], ["Si", 2.27, 0.17, -17.09], ["Si", -2.36, -6.63, -5.7], ["Si", -2.2, -4.58, -4.5], ["Si", -12.67, 0.39, -16.47], ["Si", -0.32, -2.55, -9.3], ["Si", 0.29, -4.27, -13.62], ["Si", -10.25, 2.11, -23.53], ["Si", -12.6, 2.26, -9.99], ["Si", -12.6, 2.42, -12.44], ["Si", -8.37, 4.51, -16.06], ["Si", -10.43, 4.62, -17.31], ["Si", -10.43, 2.77, -21.11], ["Si", -10.39, 4.72, -19.78], ["Si", -10.52, 2.27, -8.75], ["Si", -6.25, 4.54, -17.27], ["Si", -5.96, 2.46, -20.64], ["Si", -6.22, 4.61, -19.69], ["Si", -6.39, 2.32, -8.89], ["Si", -8.48, 2.29, -10.09], ["Si", -8.53, 0.21, -13.71], ["Si", -8.48, 2.33, -12.5], ["Si", -4.12, 4.57, -16.09], ["Si", -2.02, 4.51, -17.41], ["Si", -6.07, 0.21, -5.05], ["Si", -2.14, 2.34, -8.94], ["Si", -4.26, 2.33, -10.15], ["Si", -4.18, 0.2, -13.61], ["Si", -4.19, 2.38, -12.53], ["Si", 0.05, 4.55, -16.16], ["Si", -2.04, 0.06, -2.48], ["Si", -1.73, -2.65, -5.63], ["Si", 2.15, 2.47, -8.73], ["Si", -0.01, 2.47, -10.07], ["Si", 0.05, 0.24, -13.56], ["Si", 0.01, 2.43, -12.5], ["Si", 0.07, 0.11, -1.25], ["Si", -8.4, -6.21, -24.79], ["Si", -12.62, -12.76, -13.52], ["Si", -12.59, -10.65, -12.33], ["Si", -8.47, -8.48, -16.09], ["Si", -10.59, -8.49, -17.23], ["Si", -10.6, -10.5, -20.93], ["Si", -10.53, -8.43, -19.66], ["Si", -6.34, -6.32, -23.57], ["Si", -8.4, -10.69, -9.99], ["Si", -8.42, -12.72, -13.65], ["Si", -8.41, -10.61, -12.44], ["Si", -4.24, -8.53, -16.13], ["Si", -6.36, -8.5, -17.31], ["Si", -6.36, -10.47, -20.97], ["Si", -6.35, -8.4, -19.75], ["Si", -6.33, -10.7, -8.69], ["Si", -4.23, -10.63, -9.91], ["Si", -4.24, -12.66, -13.77], ["Si", -4.35, -10.62, -12.5], ["Si", 0.02, -8.52, -16.09], ["Si", -2.11, -8.49, -17.3], ["Si", -2.1, -10.48, -21.02], ["Si", -2.15, -8.45, -19.76], ["Si", -2.18, -10.65, -8.61], ["Si", -12.59, -6.31, -24.75], ["Si", -12.55, -8.3, -28.44], ["Si", -12.62, -6.26, -27.18], ["Si", -12.72, -8.49, -16.02], ["Si", -14.84, -8.35, -17.32], ["Si", -14.78, -10.5, -21.02], ["Si", -0.07, -10.62, -12.33], ["Si", -10.49, -6.32, -23.5], ["La", -8.48, -4.42, -22.24], ["La", -10.47, -8.53, -11.18], ["La", -12.68, -5.35, -9.42], ["La", -10.55, -6.44, -14.81], ["La", -8.41, -6.38, -18.46], ["La", -4.34, -4.33, -22.58], ["La", -6.32, -8.55, -11.28], ["La", -7.81, -5.2, -9.69], ["La", -6.31, -6.37, -14.96], ["La", -4.28, -6.51, -18.41], ["La", -4.24, -8.79, -7.23], ["La", -2.34, -8.68, -11.47], ["La", -4.31, -5.33, -9.76], ["La", -2.08, -6.42, -14.93], ["La", -0.07, -6.44, -18.53], ["La", -3.11, -4.08, -19.87], ["La", -12.64, -4.4, -22.34], ["La", -10.54, -4.21, -26.05], ["La", -14.81, -6.52, -14.49], ["La", -12.6, -6.46, -18.57], ["La", -0.41, -7.25, -9.76], ["La", -8.34, 0.71, -21.47], ["La", -10.39, -4.18, -11.55], ["La", -10.59, -2.09, -14.92], ["La", -8.39, -2.12, -18.21], ["La", -10.94, -1.86, -20.82], ["La", -10.28, -3.18, -8.37], ["La", -4.19, -0.46, -21.38], ["La", -6.19, -3.99, -11.88], ["La", -6.31, -2.0, -14.92], ["La", -4.21, -1.81, -18.1], ["La", -7.09, -1.91, -21.01], ["La", -1.94, -2.04, -14.83], ["La", 0.04, -2.03, -18.11], ["La", -4.2, -4.2, -6.78], ["La", -2.0, -4.24, -11.56], ["La", 2.22, -2.0, -15.07], ["La", -14.88, -4.42, -11.14], ["La", -0.23, -4.77, -7.12], ["La", -12.74, -2.49, -18.16], ["La", 0.87, -2.0, -11.88], ["La", -12.52, 0.15, -7.4], ["La", -10.53, 0.1, -11.22], ["La", -13.64, 0.14, -13.82], ["La", -10.57, 2.41, -14.94], ["La", -8.4, 2.49, -18.42], ["La", -6.33, 2.39, -14.81], ["La", -4.16, 2.34, -18.16], ["La", -8.43, 0.39, -7.58], ["La", -6.31, 0.15, -11.32], ["La", -2.07, 2.4, -14.85], ["La", -4.11, -2.27, -3.31], ["La", -7.03, -2.14, -6.43], ["La", -4.35, 0.24, -8.0], ["La", -2.11, 0.25, -11.27], ["La", 2.18, 2.44, -14.86], ["La", 0.08, -2.25, -3.28], ["La", -2.92, -0.17, -5.3], ["La", 0.02, 0.45, -7.84], ["La", 2.22, 0.67, -11.18], ["La", -8.44, -8.38, -22.19], ["La", -6.26, -8.35, -25.96], ["La", -10.56, -10.61, -14.85], ["La", -8.49, -10.55, -18.54], ["La", -4.22, -8.36, -22.26], ["La", -6.35, -12.66, -11.05], ["La", -6.39, -10.6, -14.96], ["La", -4.26, -10.52, -18.58], ["La", 0.0, -8.38, -22.26], ["La", -2.18, -12.73, -11.09], ["La", -2.16, -10.57, -14.88], ["La", 0.01, -10.49, -18.53], ["La", -12.61, -8.38, -22.18], ["La", -10.46, -8.33, -25.9], ["La", -14.73, -10.6, -14.8], ["La", -12.71, -10.53, -18.49]]}, "notes_on_the_results": {"doubts": ["It rests on only 2 of the three cells.", "In the relaxation up to 14% of a cell's atoms on sites moved by over 0.6 Å, so the lattice has partly rebuilt itself, and the name says only how it began.", "A cell changed its shape by 5%, which a film's surroundings might not allow."]}, "run_times": ["relaxations with the learned potential PET-MAD, and not DFT, 4 runs (192 atoms): 38 to 118 s each on 4 vCPUs (AMD EPYC, Intel Xeon).", "PBEsol relaxation, in VASP, 9 runs (192 atoms): 1,423 to 14,300 s each on 32 vCPUs (AMD EPYC).", "single point with optical matrix elements, in VASP, with no result as it passed its time limit, 3 runs: 36,004 s each on 32 vCPUs (AMD EPYC, Intel Xeon).", "PBEsol single point with optical matrix elements, in VASP, 6 runs (192 atoms): 2,794 to 4,975 s each on 32 vCPUs (AMD EPYC, Intel Xeon).", "LDA single point with optical matrix elements, in VASP, 6 runs (192 atoms): 2,944 to 4,412 s each on 32 vCPUs (AMD EPYC, Intel Xeon).", "r²SCAN single point with optical matrix elements, in VASP, 5 runs (192 atoms): 12,434 to 32,445 s each on 32 vCPUs (AMD EPYC, Intel Xeon)."]}